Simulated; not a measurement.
{"title": "Selective deposition: a molecule's loss from a full layer of SiMe₃Cl [chlorotrimethylsilane] on bare Ru(0001), by heat", "notation": "A star marks what is bound to the surface. Where an atom or a bond is called the face's, it may be the layer's.", "scope": "Only a few sorts of loss were searched, and “the by-product” is whatever leaves the layer. The molecule's going back as it came isn't among them. What a scission leaves on the metal wasn't followed further.", "series": [{"series": "Selective deposition: a molecule's loss from a layer of SiMe₃Cl [chlorotrimethylsilane] on each surface, by heat", "what_changes": "the surface"}, {"series": "Selective deposition: a molecule's loss from a layer of each inhibitor on bare Ru(0001), by heat", "what_changes": "the inhibitor"}], "method": {"slab": "The slab was cut from the bulk crystal, with 4 atomic layers. The lowest 2 are held at the bulk's places. Its pattern was then repeated in a wider cell. It carries a layer of SiC₃H₈Cl from SiMe₃Cl, held by C–Ru and Cl–Ru bonds (SiMe₃Cl → SiC₃H₈Cl* + ½ H₂), with 4 in the cell, or 2.5 per nm². Learned potentials proposed that packing, and it's full by our own criterion. For each sort of loss up to three molecules were tried, from the half that the potential finds better held (or the nearest pairs, for a disulfide), and the easiest is given. A weaker one may go sooner, and the last ones later. For this record DFT relaxed all but the 50 held atoms of the slab's 152 (Ru₁₀₀Si₄C₁₂H₃₂Cl₄), in a periodic cell of 13.49 by 13.49 Å at 120° (1.57 nm²) that is 27.5 Å high.", "dft": "Plane-wave PAW DFT, with a cutoff of 510 eV (around which the plane waves fade out), a 2×2 mesh of k-points shifted from Γ by 0.5 and 0.5 of a step, Gaussian smearing of 0.2 eV and a dipole correction. Structures were converged on r²SCAN+rVV10's own forces, to 0.03 eV/Å unless a doubt says otherwise, by our optimiser, in which a learned potential only chooses the next point. Each energy is then a single point with a search for lower electronic states, magnetic ones included. The values in optB88-vdW, rev-vdW-DF2 and RPBE are such single points on r²SCAN+rVV10's structures, and not those methods' own minima or saddles. RPBE has no dispersion term, so can put a state that dispersion binds, as it does a large adsorbed molecule, far too high.", "search_for_reactions": "The sorts of reaction were chosen by rule, from the molecule's groups and the face's sites. Each was searched with the potential PET-MAD (PET-MAD-S 1.6, learned from r²SCAN without spin), with D3(BJ) added, from many conformers at a few sites of each kind, by climbing from half-made bonds and by driving them. DFT followed the likeliest paths of the likeliest sorts, going by their tops and by how firmly their products are held. A product is its own path's, and a lower one may lie at another site. A saddle has a negative curvature in DFT, and was followed down on both sides. No barrier was searched for between the layer and a path's own start. A lower path, or another reaction altogether, may exist.", "warnings": "The optimiser's points go through the program's interface for dynamics, which can warn of a trajectory's energy whenever the search jumps to an unrelated structure. A real change of electronic state at a given structure shows against its single point, and is then listed as a doubt.", "states": "All of these are r²SCAN+rVV10's, unless a key names another method. An atom's number is its place in the cell, and a bonded neighbour is any atom within about 1.3 times the sum of the covalent radii, which at a saddle can be a mere contact. Energies count from the surface before the step, with any arriving gas far away. An imaginary wavenumber is from DFT's curvature along a direction that the optimiser's model gave, so its size is a lower limit. The dipole is the whole cell's, and is positive where its positive end is on top. Lists of vibrations hold the other atoms still, and so can give a smaller imaginary one. Positions are those of the molecule and the atoms that hold it, with the vacuum along +z."}, "known_errors": ["This method's transition states missed our check against measurements: r²SCAN+rVV10 put 18 of 19, mostly of small molecules on silicon and metals, lower against the gas than experiments do, and was off by 0.38 eV on average (76% of their mean size, or 3.7 decades in a rate at 250 °C), and rev-vdW-DF2 by 0.30 eV (59%). A second check judged r²SCAN+rVV10's mean errors by pass marks that we fixed beforehand. Its measurements are mostly of small molecules, and its desorptions mostly of weakly bound ones, near 200 K. The 55 free-energy barriers to desorption from metals were 22% off, mostly too high, which passes, but is no better than guessing one value for all (rev-vdW-DF2 was 30% off, mostly too low, and misses). Without Au and Ag r²SCAN+rVV10's error is 32%, which would miss. The 31 on bare oxides and graphite were 18% off, which passes (rev-vdW-DF2 was 29% off, and misses). The 20 prefactors of desorption were 1.5 decades off, mostly too high, which only just passes, but is no better than guessing one value for all. The 16 free-energy barriers to a first reaction on metals were 26% off, mostly too low, which misses (rev-vdW-DF2 was 26% off, mostly too low, and misses). The 14 free-energy barriers to a layer's decomposition on metals were 51% off, mostly too high, which misses, and is no better than guessing one value for all (rev-vdW-DF2 was 50% off, and misses). The worst was four times too high, in a perfect layer that left its fragments no free site, and 3 more layers gave no value. The 10 chances that a precursor reacts at a collision were 4.2 decades off, too high in 8, which misses, and is no better than guessing one value for all (rev-vdW-DF2 was 4.0 decades off, too high in 8, and misses). About half of those references are our estimates from the dose that saturates a face, whereas the calculation is for its best site. The 12 chances that H₂ or CH₄ reacts at a collision with a metal were 1.6 decades off, too high in 12, which passes (rev-vdW-DF2 was 1.0 decades off, too high in 10, and passes). The 43 full layers' densities were 27% off, which misses. On metals the outcome was right for 42 of 43 molecules that react on heating, and 18 of 27 that leave whole, which misses. Another 5 of its slowest cases hadn't ended. No rate was checked for a precursor of Mo, Ru or Hf, on a native oxide, or for any precursor on a layer.", "Outside the rates, energies are electronic ones, extrapolated to no smearing, with no zero-point, thermal or entropy terms and no spin–orbit coupling. They hold for this slab and coverage, and the slab's size wasn't varied for this case.", "The layer is one small, perfect patch, and its neighbours' rearranging adds noise to every energy. A molecule beside a gap, a step or an earlier loss may go much sooner. One that has made further bonds to the face or to its neighbours, which this layer leaves out, may go much later.", "These are calculated steps on ideal slabs, and no forecast of whether or where a film grows, even where the methods agree. A rule that we built on such steps called 22 of 50 published cases of selective deposition rightly (44%), where always saying “no selectivity” gets 25."], "doubts": ["Only the scission of one of each molecule's Si–C bonds was searched. Its other bonds may part far sooner.", "Some of these results are doubtful; see the notes after them."], "reactions": [{"sort": "Si–C scission", "equation": "C₃H₈ClSi* → CH₂* + C₂H₆ClSi*", "reacting_bonds": {"where_the_path's_search_began": "with the Si brought to a Ru atom bonded to nine Ru, for the first molecule that was tried", "bonds_to_break": ["Si114–C115"], "pairs_that_the_search_drew_together": ["Si114–Ru79"]}, "outcome": "One saddle was found on the path.", "values": [{"quantity": "energy of the highest saddle, from the surface before it", "eV": {"r²SCAN+rVV10": 0.03, "optB88-vdW": 0.06, "rev-vdW-DF2": 0.01, "RPBE": 0.1}, "agreement": "The slab's 3 methods with dispersion agree on the sign, and span 0.05 eV."}, {"quantity": "reaction energy with all the products on the surface, from the surface before it", "eV": {"r²SCAN+rVV10": -0.3, "optB88-vdW": -0.21, "rev-vdW-DF2": -0.29, "RPBE": -0.08}, "agreement": "The slab's 3 methods with dispersion agree on the sign, and span 0.09 eV, or 30% of r²SCAN+rVV10's value. RPBE, without dispersion, has the same sign as r²SCAN+rVV10."}], "states": [{"state": "the path's start", "is": "a minimum", "energy_eV": 0.0, "lengths_Å": {"Si114–C115": 1.87, "Si114–Ru79": 4.01}}, {"state": "the saddle", "is": "a saddle", "energy_eV": 0.03, "lengths_Å": {"Si114–C115": 1.91, "Si114–Ru79": 3.83}, "imaginary_wavenumber_per_cm": 92, "bonded_neighbours_Å": {"Ru79": "9 Ru at 2.55 to 2.74", "Si114": "C118 1.87, C122 1.87, C115 1.91, Cl126 2.23, Ru78 2.78", "C115": "H116 1.12, H117 1.12, Si114 1.91, Ru78 2.13, Ru98 2.36, Ru77 2.37"}, "bader_charges_e": {"Ru79": -0.03, "Si114": 2.79, "C115": -1.09}, "work_function_eV": 3.64, "dipole_e_Å": 1.31}, {"state": "the path's end", "is": "a minimum", "energy_eV": -0.3, "lengths_Å": {"Si114–C115": 2.49, "Si114–Ru79": 3.44}, "bonded_neighbours_Å": {"Ru79": "9 Ru at 2.55 to 2.76", "Si114": "C118 1.88, C122 1.88, Cl126 2.21, Ru78 2.35", "C115": "H117 1.10, H116 1.17, Ru98 2.04, Ru78 2.08, Ru77 2.27"}, "bader_charges_e": {"Ru79": -0.02, "Si114": 2.3, "C115": -0.53}, "work_function_eV": 3.77, "dipole_e_Å": 1.2, "other_bonds_since_the_reactants": "Ru78–Si114 formed"}], "vibrations_at_its_top": {"method": "r²SCAN+rVV10, harmonic, with imaginary wavenumbers written as negative", "moving_atoms": "C2H5ClSi", "zero_point_energy_less_the_reactants_eV": -0.02, "wavenumbers_per_cm": [3107, 3097, 3011, 2759, 2700, 1446, 1439, 1262, 1259, 943, 841, 784, 770, 704, 646, 619, 481, 427, 325, 288, 258, 241, 179, 164, 136, 101, -39]}, "positions_Å": {"the saddle": "Ru77 9.41 0.80 12.31; Ru78 6.76 0.76 12.34; Ru79 4.04 0.77 12.28; Ru98 8.07 -1.53 12.29; Si114 6.60 0.92 15.12; C115 7.90 0.08 14.00; H116 8.87 0.53 14.34; H117 7.90 -0.99 14.36; C118 5.17 -0.18 15.60; C122 7.55 1.46 16.63; Cl126 5.66 2.91 14.80", "the path's end": "Ru77 9.43 0.78 12.32; Ru78 6.76 0.79 12.53; Ru79 4.04 0.77 12.30; Ru98 8.09 -1.51 12.28; Si114 6.35 1.38 14.77; C115 8.05 -0.19 13.84; H116 8.96 0.47 14.15; H117 7.88 -0.74 14.77; C118 5.12 0.30 15.70; C122 7.69 1.89 15.99; Cl126 5.32 3.34 14.85"}}], "rates": {"about": "Rates are by transition-state theory, from each named method's energies on r²SCAN+rVV10's structures, with a value for each temperature. The spread is the range of the methods' logarithms. rev-vdW-DF2 and optB88-vdW are close kin, so their agreement shows little. Gases are ideal, with their translation, rigid rotation, symmetry number and spin. Calculated vibrations are r²SCAN+rVV10's harmonic ones, of the whole molecule and of the surface's light atoms that it engages. A small imaginary one counts as real, and any under 50 cm⁻¹ is raised to that. Estimated vibrations come from a rule of ours, which turns a gas's rigid motions into soft vibrations and is fitted to calculated ones, so their prefactors are only typical ones. On 919 calculated states, most of them outside that fit, it misses the free energy's thermal part by 12% on average (about 13-fold in a rate at 280 °C), and by far more with bulky ligands, so it's shifted to match a like calculated state where there is one. “At once” marks a constant over kT/h, about 10¹³ s⁻¹, where this theory fails and no spread is given. A reaction's rate is how fast an unreacted site is converted for good, if that were its only reaction. A product can fall back until its by-product leaves, or until a further step uses it up, which is assumed to take a second. Only the time that a site spends unreacted is counted, so a rate can exceed that step's. Tunnelling, other conformers and a weakly bound molecule's free gliding are left out, so the spread isn't the whole error. These are single steps on an ideal face, and not rates of growth.", "celsius": [150, 250, 350, 450], "reactions": [{"equation": "C₃H₈ClSi* → CH₂* + C₂H₆ClSi*", "note": "By r²SCAN+rVV10 at 150 °C its product mostly falls back, so its rate rests on the assumed further step, and would be higher if that is quicker, as when its parts move apart on the metal or one of them desorbs.", "vibrations": "calculated and estimated", "over_its_transition_state": {"log10_prefactor_per_second_at_250_C": 12.3, "arrhenius_activation_energy_eV_at_250_C": {"r²SCAN+rVV10": 0.02, "rev-vdW-DF2": 0.0, "optB88-vdW": 0.05}, "log10_rate_constant_per_second": {"r²SCAN+rVV10": [12.1, 12.1, 12.1, 12.2], "rev-vdW-DF2": [12.3, 12.3, 12.3, 12.3], "optB88-vdW": [11.8, 11.9, 11.9, 12.0], "spread": [0.5, 0.4, 0.4, 0.3]}}, "log10_reverse_rate_constant_per_second": {"r²SCAN+rVV10": [9.0, 9.9, 10.5, 10.9], "rev-vdW-DF2": [9.3, 10.1, 10.6, 11.0], "optB88-vdW": [9.7, 10.4, 10.9, 11.3], "spread": [0.7, 0.5, 0.4, 0.4]}, "log10_rate_of_first_reaching_its_product_per_site_per_second": {"r²SCAN+rVV10": [12.0, 12.1, 12.1, 12.1], "rev-vdW-DF2": [12.2, 12.2, 12.2, 12.2], "optB88-vdW": [11.7, 11.8, 11.9, 12.0], "spread": [0.5, 0.4, 0.3, 0.2]}, "log10_rate_per_site_per_second": {"r²SCAN+rVV10": [3.0, 2.2, 1.7, 1.3], "rev-vdW-DF2": [3.0, 2.2, 1.7, 1.3], "optB88-vdW": [2.0, 1.4, 1.0, 0.7], "spread": [1.0, 0.8, 0.7, 0.6]}}]}, "notes_on_the_results": {"doubts": ["In C₃H₈ClSi* → CH₂* + C₂H₆ClSi* nothing was followed to the gas. Its products lie where the path ended, which may be far above their lowest places. So the molecule may decompose nearly as fast as it crosses that top.", "Of the layer's molecules, 2 broke further as it was packed. Only the others were tried, and the best held of those where the better-held half has none."]}, "run_times": ["r²SCAN+rVV10 relaxation, with the learned potential PET-MAD choosing the steps, 2 runs (152 atoms): 502 to 542 s each on 16 vCPUs (Intel Xeon).", "r²SCAN+rVV10 single point, with a search for lower electronic states, 5 runs (152 atoms): 2,205 to 2,852 s each on 16 vCPUs (Intel Xeon).", "search for the step's paths with the learned potential PET-MAD and D3(BJ) (152 atoms): 4,897 s on 32 vCPUs (Intel Xeon).", "r²SCAN+rVV10 search for saddles and their ends in the DFT code, with the learned potential PET-MAD choosing the steps (152 atoms): 8,863 s on 16 vCPUs (Intel Xeon).", "rev-vdW-DF2 single point, with a search for lower electronic states (152 atoms): 818 s on 16 vCPUs (Intel Xeon).", "optB88-vdW single point, with a search for lower electronic states (152 atoms): 1,391 s on 16 vCPUs (Intel Xeon).", "RPBE single point, with a search for lower electronic states (152 atoms): 645 s on 16 vCPUs (AMD EPYC).", "rev-vdW-DF2 single points on 2 structures in the DFT code, with a search for lower electronic states (152 atoms): 1,144 s on 16 vCPUs (Intel Xeon).", "optB88-vdW single points on 2 structures in the DFT code, with a search for lower electronic states (152 atoms): 1,468 s on 16 vCPUs (AMD EPYC).", "RPBE single points on 2 structures in the DFT code, with a search for lower electronic states (152 atoms): 1,648 s on 16 vCPUs (Intel Xeon).", "r²SCAN+rVV10 force constants by finite differences in the DFT code, 4 runs (152 atoms): 506 to 11,174 s each on 16 vCPUs (AMD EPYC, Intel Xeon)."]}